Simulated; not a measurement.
{"formula": "C6H6BIO2", "space_group": "P-1", "property": "band gap", "method": {"name": "HSE06, without phonons or spin–orbit coupling, but for the values that name the coupling", "program": "dft", "known_error": "In our tests on crystals of molecules or rare-gas atoms, HSE06's gap was 2 to 4.6 eV narrower than our G₀W₀'s and 3.8 narrower than one measured band gap, though 0.3 above one edge of absorption."}, "notes": ["The change that spin–orbit coupling makes to the gap is from HSE06 made self-consistent with it.", "Coordinates of k are in the reciprocal axes of the conventional cell."], "structure": {"cell": {"a": 4.833, "b": 7.102, "c": 10.878, "alpha": 95.18, "beta": 90.07, "gamma": 95.43}, "sites": [["C", "2i", 0.0209, 0.3984, 0.3124], ["C", "2i", 0.0535, 0.7366, 0.1932], ["C", "2i", 0.1337, 0.4163, 0.8493], ["C", "2i", 0.146, 0.5819, 0.79], ["C", "2i", 0.2115, 0.5549, 0.3503], ["C", "2i", 0.2295, 0.7213, 0.292], ["H", "2i", 0.0613, 0.8663, 0.1474], ["H", "2i", 0.2345, 0.0827, 0.4974], ["H", "2i", 0.2663, 0.4057, 0.9283], ["H", "2i", 0.3493, 0.5437, 0.4276], ["H", "2i", 0.3818, 0.8379, 0.3227], ["H", "2i", 0.3951, 0.8476, 0.6027], ["B", "2i", 0.0175, 0.2224, 0.3896], ["O", "2i", 0.2148, 0.8936, 0.5866], ["O", "2i", 0.2614, 0.1849, 0.4417], ["I", "2i", 0.4119, 0.8132, 0.8736]], "relaxed_in": "r²SCAN+rVV10", "starting_structure": "a measured one from the Crystallography Open Database"}, "values": {"band_gap_eV": 4.27, "gap_type": "direct", "valence_top_at": "zone-boundary point k = (0.5, 0, 0)", "conduction_bottom_at": "zone-boundary point k = (0.5, 0, 0)", "least_direct_gap_eV": 4.27, "band_gap_with_spin_orbit_eV": 4.22, "least_direct_gap_with_spin_orbit_eV": 4.22}, "ground_state": {"method": "r²SCAN+rVV10", "program": "dft", "energy_above_hull_meV_per_atom": 198, "band_gap_eV": 3.51, "band_gap_with_spin_orbit_eV": 3.47, "magnetic_order": "none"}, "notes_on_the_results": {"notes": ["The remaining notes are on the crystal's structure and ground state.", "Its volume ends 7% smaller than in the measured structure from which it began. The calculation leaves out thermal and zero-point expansion."]}, "run_times": {"this_property": ["HSE06 single point with band energies (32 atoms, 18 k-points, bands at 6 k-points): 27 s on 16 vCPUs (Intel Xeon).", "HSE06 single point (32 atoms, 12 k-points): 16 s on 16 vCPUs (Intel Xeon).", "HSE06+SOC single point (32 atoms, 12 k-points): 2.1 min on 16 vCPUs (Intel Xeon).", "Together these used 45 vCPU-minutes."]}}